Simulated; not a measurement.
{"step": "CH3CH2CH* → CH3CH2C* + H*", "face": "Al₃Ti(110)", "about": "Part of a network of reactions for the thermal atomic layer deposition of Al3Ti on itself. The slab was cut from the crystal at rev-vdW-DF2's lattice (a = 3.833, c = 8.610 Å), and is 8.1 Å thick, with its lowest 57% of atoms held and Al outermost. In rev-vdW-DF2 it had the lowest surface energy of 23 endings of 9 low-index faces that aren't polar, each in its smallest cell, at chemical potentials midway between those of the film's equilibria with its two neighbouring solids. In rev-vdW-DF2's tests of this slab with Cl, CO and an adatom, a finer k-mesh than the energies' moved an energy of adsorption by up to 0.03 eV (1.9%), a wider cell (where the site was the same) by 0.007 eV (0.5%), and more held layers by 0.07 eV (4.5%), where the percentages are of those energies' mean size.", "method": "Plane-wave PAW DFT in our DFT code. rev-vdW-DF2 made the structures and vibrations, from starts that learned potentials proposed, and r²SCAN+rVV10, optB88-vdW and RPBE are single points on those structures. optB88-vdW is close kin to rev-vdW-DF2, so their agreement shows little, and RPBE has no dispersion, so it binds large fragments too weakly. A star marks what is adsorbed. Each fragment is alone in its cell on a clean face, where a film that grows is crowded and rough. Energies are electronic, with no zero-point energy unless they say so. The slab is Al66Ti18, with its lowest 48 atoms held, in a cell of 1.40 nm² by 25 Å, with a dipole correction. Its k-mesh is 2×2 shifted for structures and 3×3 shifted for energies, which are extrapolated from a Gaussian smearing of 0.2 eV. Each energy had a search for lower electronic states. rev-vdW-DF2's also tested for a magnet, and the other methods have spin only where it found one. Wavenumbers are with the slab held still, so by the reduced mass the stretch of a bond to one of its atoms is too low, by up to about half where that atom is much the lighter. Reactants and products are each at their lowest found, and apart, from runs that aren't among those timed here. Atoms count as bonded within 1.22 times the sum of their covalent radii plus 0.1 Å, and hollows of different stacking aren't told apart.", "search": "The learned potential PET-MAD began 18 scans and 40 guesses with the bonds half made, and refined the lowest, which it also tried at 24 other places. Another learned potential climbed from 32 copies of the lowest tops. DFT tried 2 of the lowest paths, and a lower one may exist. Moves between sites and conformers are taken to be faster than the step. One calculator jumped between all these structures, which is the likely cause of any warning on its trajectory's energy.", "known_errors": ["Against 15 barriers of small molecules on Ru, Rh, Ir and NiAl, derived from measurements (three are those of functionals that match molecular beams, one of them RPBE), the mean absolute error was 0.41 eV (46% of the mean size) in rev-vdW-DF2, 0.50 (55%) in r²SCAN+rVV10, 0.35 (39%) in optB88-vdW and 0.16 (18%) in RPBE. On average rev-vdW-DF2 put the 7 from the gas 0.56 eV (77%) too low, the 5 splittings on the surface 0.29 eV (31%) too low and the 3 recombinations 0.28 eV (22%) too high. In rev-vdW-DF2, 29 differences between them of over 0.2 eV (0.87 on average) were 58% off, and 86% had the right sign. So rev-vdW-DF2 missed our pass mark (0.2 eV and 25%, with differences under 50% off and 85% right in sign). RPBE met it. Trends between faces are barely tested. No measured case had a halogen, a precursor or a large ligand, or was on Mo or a silicide.", "A random 162 steps were searched again on PET-MAD alone, about three times as hard and from another seed. In rev-vdW-DF2 its top was over 0.1 eV lower (about 14% of a typical barrier) in 24, and that much higher in 11. Only 10 of the lower ones were converged saddles that lead to the products, and those were at most 0.5 eV lower.", "As a test of the program alone, VASP made r²SCAN+rVV10 single points on the same structures for 1099 steps of smaller fragments without spin. Its barriers differed from our DFT code's by a mean 0.004 eV (0.6% of their mean size), and by at most 0.03."], "outcome": "The top is a saddle that was converged on DFT's forces, with a negative curvature along its mode. DFT relaxations from its two sides gave the structures before and after it. Those could stop at 0.05 eV/Å, so either may be a shelf and no true minimum.", "top_above_the_reactants_eV": {"rev-vdW-DF2": 0.49, "r²SCAN+rVV10": 0.54, "optB88-vdW": 0.53, "RPBE": 0.61, "range": "0.12 eV, 22% of their mean size (0.05 eV without RPBE)"}, "reaction_energy_eV": {"rev-vdW-DF2": 0.18, "r²SCAN+rVV10": 0.23, "optB88-vdW": 0.17, "RPBE": 0.34, "range": "0.17 eV, 74% of their mean size (0.06 eV without RPBE)", "signs": "agree"}, "rates": {"about": "By transition-state theory, at kT/h over the highest in free energy of the top and the two sides, with no tunnelling, diffusion or count of equivalent paths. Where two fragments meet, a constant is per site, and is to be multiplied by both coverages. The adsorbate's atoms vibrate harmonically on a rigid slab, with imaginary modes and those under 50 cm⁻¹ raised to that, which understates the entropy of what is loosely bound.", "°C": [200, 300, 400], "forward": {"rev-vdW-DF2_zero_point_change_to_the_top_eV": -0.15, "rev-vdW-DF2_prefactor_over_the_top_at_300_°C_per_s": "7.8e+12", "log10_rate_constant_per_s": {"rev-vdW-DF2": [9.2, 9.9, 10.4], "r²SCAN+rVV10": [8.7, 9.5, 10.1], "optB88-vdW": [8.7, 9.5, 10.1], "RPBE": [8.0, 8.9, 9.6], "range": [1.2, 1.0, 0.8], "range_without_RPBE": [0.5, 0.4, 0.3]}}, "backward": {"rev-vdW-DF2_zero_point_change_to_the_top_eV": -0.04, "rev-vdW-DF2_prefactor_over_the_top_at_300_°C_per_s": "1.2e+13", "log10_rate_constant_per_s": {"rev-vdW-DF2": [10.1, 10.7, 11.1], "r²SCAN+rVV10": [10.1, 10.7, 11.1], "optB88-vdW": [9.6, 10.3, 10.7], "RPBE": [10.6, 11.1, 11.4], "range": [1.0, 0.8, 0.7], "range_without_RPBE": [0.5, 0.4, 0.4]}}}, "in_rev-vdW-DF2": {"apart": {"CH3CH2CH*": "C to 2 Al and 1 Ti; H to 1 Ti", "CH3CH2C*": "C to 2 Al and 1 Ti", "H*": "H to 2 Al and 1 Ti"}, "along_the_path": {"before": {"eV_against_the_top_on_the_structures_mesh": -0.52, "parting_C1–H2_Å": 1.14, "bonded": "C to 2 Al and 1 Ti; H to 1 Ti"}, "top": {"eV_against_the_top_on_the_structures_mesh": 0.0, "parting_C1–H2_Å": 1.64, "bonded": "C to 2 Al and 1 Ti; H to 1 Al and 1 Ti"}, "after": {"eV_against_the_top_on_the_structures_mesh": -0.28, "parting_C1–H2_Å": 2.39, "bonded": "C to 2 Al and 1 Ti; H to 2 Al and 1 Ti"}}, "at_the_top": {"bonds_to_the_slab_Å": {"C1–Al(s)": [2.0, 2.03], "C1–Ti(s)": [2.15], "H2–Ti(s)": [1.79], "H2–Al(s)": [1.93]}, "own_bonds_Å": {"C1–C3": 1.53, "C3–H4": 1.11, "C3–H5": 1.11, "C3–C6": 1.53, "C6–H7": 1.1, "C6–H8": 1.1, "C6–H9": 1.1}, "bader_charge_e": -2.08, "bader_charges_e": {"C1": -1.61, "H2": -0.47, "C3": 0.06, "H4": -0.01, "H5": -0.01, "C6": 0.02, "H7": -0.0, "H8": -0.02, "H9": -0.02}, "work_function_eV": {"clean": 4.3, "with_it": 4.12}, "d_band_centre_of_the_bonded_atoms_when_clean_eV": 1.23, "largest_move_of_a_slab_atom_Å": 0.22, "wavenumbers_cm-1": "754i 56 99 126 213 258 317 416 457 512 757 889 1032 1042 1054 1237 1276 1358 1406 1436 1439 1541 2845 2871 2918 2978 3000", "structure_Å": "C1 0.00 0.00 0.79; H2 0.50 1.55 0.53; C3 -0.05 0.30 2.29; H4 0.85 0.89 2.56; H5 -0.91 0.98 2.48; C6 -0.15 -0.91 3.21; H7 -0.17 -0.61 4.26; H8 -1.06 -1.50 3.00; H9 0.72 -1.58 3.07; Ti(s) -0.05 1.03 -1.10; Al(s) -1.49 -1.18 0.06; Al(s) 1.40 -1.25 0.09; Al(s) 1.28 3.22 -0.01"}}, "run_times": ["a search for a fragment's poses with the learned potential PET-MAD (93 atoms): 446 s on 16 vCPUs (AMD EPYC).", "a search for a step's saddles with the learned potential PET-MAD (93 atoms): 1,807 s on 16 vCPUs (Intel Xeon).", "rev-vdW-DF2 search for a saddle and its ends in our DFT code, with the learned potential PET-MAD choosing the steps (93 atoms): 377 s on 16 vCPUs (AMD EPYC).", "rev-vdW-DF2 relaxation of a slab in our DFT code (84 atoms): 22 s on 16 vCPUs (AMD EPYC).", "rev-vdW-DF2 single point on a slab in our DFT code, with a search for lower electronic states, 3 runs (84 to 93 atoms): 16 to 278 s each on 16 vCPUs (AMD EPYC, Intel Xeon).", "r²SCAN+rVV10 single point on a slab in our DFT code, with a search for lower electronic states, 2 runs (84 to 93 atoms): 87 to 185 s each on 16 vCPUs (AMD EPYC, Intel Xeon).", "optB88-vdW single point on a slab in our DFT code, with a search for lower electronic states, 2 runs (84 to 93 atoms): 23 to 39 s each on 16 vCPUs (AMD EPYC).", "RPBE single point on a slab in our DFT code, with a search for lower electronic states, 2 runs (84 to 93 atoms): 21 to 33 s each on 16 vCPUs (AMD EPYC).", "searches for saddles and their ends with a learned potential, and not DFT (93 atoms): 6 s on one shared H100.", "rev-vdW-DF2 force constants of an adsorbate by finite differences in our DFT code, 2 runs (93 atoms): 279 to 856 s each on 16 vCPUs (AMD EPYC, Intel Xeon)."]}